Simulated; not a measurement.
{"formula": "Ca2ZnIn8", "space_group": "P4/mmm", "property": "optical response and colour of a metal", "method": {"name": "r²SCAN", "program": "dft", "known_error": "In our tests on 21 metals, its reflectance near 633 nm missed the measured one by 4 percentage points in the median, but by 19 to 28 in copper, TiN and AuAl₂, and in an earlier test by 38 in VN."}, "notes": ["The spectrum is that of independent particles, without local fields or spin–orbit coupling. The free electrons' damping isn't calculated, but taken as 0.1 eV. The transitions between bands are smeared by 0.1 eV, and their lifetimes, which would smooth peaks and dips, are left out.", "A reflectance is a flat surface's at normal incidence, and the colour is that of its mirror reflection in daylight. They and ε are means over polarisations. The film is free-standing and has that mean ε, and the sunlight is AM1.5G. The sphere is far smaller than the wavelength, and a value for a range is a mean over photon energy.", "The lowest plasmon is taken as the first energy at which ε₁ rises through zero with an ε₂ under 2, or under 5 if that zero is sharp. The strongest peak of energy loss can lie far higher. Over 8 eV ε₁ often grazes zero, so the plasmon can be many eV wide, and another zero could have counted. Its energy hasn't been tested against measurement."], "structure": {"cell": {"a": 4.81, "c": 11.983}, "sites": [["Ca", "2g", 0, 0, 0.3121], ["Zn", "1a", 0, 0, 0], ["In", "2e", 0, 0.5, 0.5], ["In", "2h", 0.5, 0.5, 0.3046], ["In", "4i", 0, 0.5, 0.1279]], "relaxed_in": "r²SCAN", "starting_structure": "a calculated one from the Alexandria database"}, "values": {"unscreened_plasma_energy_of_free_electrons_eV": 5.92, "least_unscreened_plasma_energy_over_polarisations_eV": 5.46, "polarisation_of_plasmon_and_onset": "across c", "lowest_plasmon_eV": 11.33, "interband_onset_eV": null, "reflectance_percent": {"450 nm": 77, "550 nm": 77, "633 nm": 81, "650 nm": 82}, "permittivity_at_633_nm": {"ε1": -24, "ε2": 17}, "interband_ε2": {"0.5 eV": 160, "0.75 eV": 82, "1 eV": 53, "1.25 eV": 47, "1.5 eV": 32, "2 eV": 16, "3 eV": 6.9, "5 eV": 3.4}, "plasmonic_quality_−ε1/ε2_at_633_nm": 1.5, "colour_CIELAB": {"L*": 91, "a*": 2, "b*": 1, "C*": 2}, "sunlight_absorbed_by_an_opaque_piece_percent": 19, "daylight_through_a_10_nm_film_percent": 21, "width_of_hyperbolic_range_eV": 0.0, "absorption_of_a_small_sphere_in_water_um2_per_um3": {"400 to 700 nm": 11, "700 to 1350 nm": 2.0}, "mean_interband_ε2_from_800_to_2500_nm": 67}, "ground_state": {"method": "r²SCAN", "program": "dft", "energy_above_hull_meV_per_atom": 42, "magnetic_order": "none"}, "notes_on_the_results": {"notes": ["The free electrons' plasma energy is 5.92 eV (6.1 across c and 5.5 along c). The plasmon is given for light polarised across c, where the crystal conducts best. With the transitions between bands, the lowest plasmon lies at 11.33 eV, where that polarisation's ε₁ rises through zero and ε₂, with the free electrons' part, is 0.19.", "For light polarised across c, the ε₂ of the transitions between bands is already over 1 at 0.3 eV, the lowest energy that is looked at, so no onset is given. A clear window, in which it stays under 1 just above the plasmon, is looked for only where the plasmon lies under 5 eV.", "The absorption of a small sphere of it in water has no strong, clear peak between 0.5 and 5 eV, but rises to 121 μm² per μm³ by 5 eV. The sphere's plasmon needs ε₁ near −3.5 and a small ε₂."]}, "run_times": {"this_property": ["r²SCAN single point with independent-particle optics (11 atoms, 256 k-points, 128-point k-mesh for the optics, 157 bands, k·p interpolation between the k-points): 2.5 min on 4 vCPUs (AMD EPYC)."]}}